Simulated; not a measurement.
{"what": "The least recoil energy that knocks GeH off a surface, as in sputtering and in the ion step of plasma atomic layer etching", "surface": "Si₀.₅Ge₀.₅(100), with OH on each dimer's Si and H on its Ge, on alternate sides of the row", "kick": "It's given to the group GeH, led by its Ge, along the outward normal.", "series": "Other records change the material, its ending, the modifier, its coverage, the kicked atoms or the angle.", "method": "Born–Oppenheimer molecular dynamics in plane-wave PAW DFT, with r²SCAN in VASP, a cutoff of 400 eV and no dipole correction. It has a shifted 2×2 mesh, Gaussian smearing of 0.08 eV, whose free energy it follows, and the PAW files Ge, H, O and Si.", "search": "The kicked atoms are given one common velocity, and the rest start still, at 0 K. Velocity Verlet moves them on VASP's forces, with no thermostat and a time step that keeps each move under about 0.1 Å. As bonds stretch, the electrons are solved again from spin-polarised starts, and a lower state is taken. A trial near the threshold then goes back to about where that state became the lower. The energy that it still gains is added to the outward motion of the kicked atoms and their ligands. A trial ends once the leading atom has turned back, or has come clear, with whatever it carries, by 2.5 Å more than the covalent radii's sum and at least 4 Å, or by 0.8 Å less once it's over the whole slab and pulled by under 0.2 eV/Å. One that does neither in 1.6 ps or 700 steps, or that nears the slab's next image, counts as not leaving. One that is clear counts as leaving if it has energy to spare. That is its kinetic energy along the normal, less the binding that remains and the numerical drift of the total energy, of which a hot molecule, or one with atoms that weren't kicked, is charged only its rise's share. The binding comes from the slab and the fragment calculated apart, each neutral and as it stands. Kicks are tried until one that takes it off and one that doesn't lie within 6%. That assumes that a stronger kick never does less, which can fail where the atom runs into others or can take them with it. Where that seemed likely, a weaker kick was tried too.", "limits": "This is one site and one direction, and counts only the first flight. What leaves is taken to be neutral, and the electrons stay in their lowest state that was found. Their total spin is free to change, which a real flight may be too quick for, and would then cost more. There are no vibrations, which would spread the threshold, and no spin–orbit coupling, which would lower it for a heavy open-shell atom. It isn't the ion energy at which sputtering begins, since an ion passes on only part of its energy, and that has to be turned outwards.", "check_against_measurements": "Three thresholds in r²SCAN were checked against electron-beam damage. A threshold's largest part is the energy to free an atom, which was checked by 24 elements' cohesive energies, without zero-point or spin–orbit terms. In r²SCAN those are a mean of 0.36 eV (6%) off, and the differences between elements 0.51 eV (25%), of which 94% have the right sign. The three thresholds meet the marks that were set beforehand, and those differences miss theirs, of 20%. Neither check has a surface of this sort, so it's unchecked.", "slab": "Ge₂₈H₂₄O₄Si₂₈, over 122 Å². The slab was cut from the bulk crystal, with 7 atomic layers and an H-capped back. The lowest 2 layers and their H are held. The best arrangements from annealing with the learned potential PET-MAD-S were at most 0.01 eV lower in DFT. The alloy is one random arrangement, with each layer half Ge and every dimer Si–Ge, whereas Ge gathers at a real face. Its lattice is r²SCAN+rVV10's, from our DFT code. Its free atoms were relaxed in r²SCAN in VASP, to a largest force of 0.02 eV/Å.", "threshold_in_r²SCAN": {"eV": 7.88, "between_eV": [7.702, 8.068], "found": "as the middle of those two kicks, to within 2.3%", "the_Ge_leaves_just_above_it_as": "Ge"}, "the_kicked_atoms": {"about": "In r²SCAN, before the kick. Bonds are judged by distance, up to 1.25 times the covalent radii's sum, but none is counted between a compound's cations, and only one for an H on a non-metal. Bader's charges scatter by about 0.1 e between like atoms, and divide a bond between the host's own atoms unreliably.", "kicked_mass_Da": 73.6, "depth_of_the_Ge_under_the_highest_atom_Å": 2.09, "bonds_to_the_rest_Å": {"Ge–Ge": [2.45, 2.45], "Ge–Si": [2.47]}, "bonds_within_the_group_Å": {"Ge–H": [1.55]}, "Bader_charges_e": {"the_kicked_Ge": 0.19, "the_whole_group": -0.09, "mean_of_the_atoms_that_hold_it": {"Ge": -0.21, "Si": 1.05}}, "the_slab's_gap_on_these_k_points_eV": 1.52}, "frozen_removal_energy": {"about": "The energy to take the kicked atoms far away with every atom frozen, theirs and the slab's, as single points on the r²SCAN structure. The slab and the free atoms are each neutral, and each the lowest that a few starting spins led to. The other methods start from r²SCAN's electronic states, and only rVV10 has long-range dispersion. Nothing relaxes, so it's more than a desorption energy.", "eV": {"r²SCAN": 5.87, "r²SCAN+rVV10": 6.05, "PBEsol": 5.81, "RPBE": 4.9, "HSE06": 6.04}, "the_methods": "agree that it costs energy", "spread_eV": 1.15, "spread_%_of_r²SCAN's": 19.6, "moments_in_r²SCAN_μB": {"free GeH": 1, "the slab that is left": 1.0}}, "trials_in_r²SCAN": [{"kick_eV": 7.352, "outcome": "the Ge turned back", "after_fs": 221, "steps_calculated": 222, "highest_rise_of_the_group's_centre_Å": 3.06, "gained_by_changes_of_spin_state_eV": 0.07, "drift_of_the_total_energy_%_of_the_kick": 0.2}, {"kick_eV": 7.702, "outcome": "the Ge turned back", "after_fs": 236, "steps_calculated": 235, "highest_rise_of_the_group's_centre_Å": 3.32, "gained_by_changes_of_spin_state_eV": 0.02, "drift_of_the_total_energy_%_of_the_kick": 0.1}, {"kick_eV": 8.068, "outcome": "Ge leaves", "kicked_atoms_that_the_Ge_left_behind": ["H"], "after_fs": 182, "steps_calculated": 157, "highest_rise_of_the_group's_centre_Å": 4.15, "kinetic_energy_along_the_normal_eV": 0.76, "binding_that_remains_eV": 0.12, "spare_eV": 0.61, "gained_by_changes_of_spin_state_eV": 0.12, "drift_of_the_total_energy_%_of_the_kick": 0.4}, {"kick_eV": 8.512, "outcome": "Ge leaves", "kicked_atoms_that_the_Ge_left_behind": ["H"], "after_fs": 170, "steps_calculated": 144, "highest_rise_of_the_group's_centre_Å": 4.21, "kinetic_energy_along_the_normal_eV": 0.95, "binding_that_remains_eV": 0.11, "spare_eV": 0.81, "gained_by_changes_of_spin_state_eV": 0.03, "drift_of_the_total_energy_%_of_the_kick": 0.3}], "the_slowest_flight_that_left": {"about": "In r²SCAN, after the kick of 8.068 eV. The rise, the kinetic energy and the pull are along the normal, for the centre of mass of the kicked atoms with any ligands that hung on them, less any that have broken away. Their moment is that within the PAW spheres, which hold only part of it.", "columns": ["fs", "rise_Å", "kinetic_energy_eV", "the_cell's_potential_energy_eV", "pull_back_eV_per_Å", "moment_μB"], "rows": [[11.8, 0.53, 7.15, 0.9, 3.1, 0.0], [23.8, 1.02, 5.35, 2.57, 4.07, 0.0], [38.8, 1.52, 3.38, 4.18, 3.46, 0.0], [57.61, 2.02, 2.14, 4.33, 1.88, 0.0], [81.94, 2.52, 1.37, 5.64, 1.12, 0.0], [108.11, 3.01, 1.19, 5.44, 0.94, 0.66], [138.87, 3.5, 0.91, 5.84, -0.31, 0.74], [173.37, 4.02, 0.77, 6.12, 0.18, 0.76]], "hardest_pull_eV_per_Å": 4.08, "at_a_rise_of_Å": 1.07, "as_Ge_comes_clear": {"angle_from_the_normal_deg": 29, "kinetic_energy_of_its_sideways_motion_eV": 0.24, "kinetic_energy_of_the_slab_eV": 0.88, "largest_move_of_an_atom_of_the_slab_Å": 2.66}}, "tests_of_the_method": {"The frozen removal energy in r²SCAN on a Γ-centred 3×3 mesh": {"eV": 5.87, "difference_eV": 0.0, "difference_%": 0.0}}, "structure": {"about": "In Å, with atoms counted from 0.", "cell": [[11.067, 0.0, 0.0], [0.0, 11.067, 0.0], [0.0, 0.0, 25.2]], "symbols": ["Si", "Si", "Ge", "Si", "Ge", "Si", "Ge", "Ge", "Ge", "Si", "Ge", "Si", "Si", "Si", "Ge", "Ge", "Si", "Ge", "Ge", "Si", "Ge", "Si", "Si", "Ge", "Si", "Ge", "Si", "Ge", "Si", "Ge", "Ge", "Si", "Ge", "Si", "Si", "Ge", "Si", "Ge", "Ge", "Si", "Ge", "Si", "Si", "Ge", "Ge", "Ge", "Si", "Si", "Si", "Ge", "Si", "Ge", "Si", "Ge", "Si", "Ge", "H", "H", "H", "H", "H", "H", "H", "H", "H", "H", "H", "H", "H", "H", "H", "H", "O", "H", "H", "O", "H", "H", "O", "H", "H", "O", "H", "H"], "positions": [[8.3, 5.533, 2.959], [0.0, 8.3, 2.959], [8.3, 0.0, 2.959], [0.0, 2.767, 2.959], [2.767, 5.533, 2.959], [5.533, 8.3, 2.959], [2.767, 0.0, 2.959], [5.533, 2.767, 2.959], [9.683, 4.15, 4.343], [1.383, 6.917, 4.343], [9.683, 9.683, 4.343], [1.383, 1.383, 4.343], [4.15, 4.15, 4.343], [6.917, 6.917, 4.343], [4.15, 9.683, 4.343], [6.917, 1.383, 4.343], [0.049, 5.52, 5.708], [2.754, 8.275, 5.749], [0.003, 0.042, 5.769], [2.721, 2.81, 5.677], [5.539, 5.529, 5.73], [8.255, 8.302, 5.692], [5.547, 11.051, 5.719], [8.334, 2.739, 5.794], [1.363, 4.132, 7.137], [4.164, 6.915, 7.231], [1.402, 9.698, 7.075], [4.116, 1.39, 7.0], [6.94, 4.161, 7.08], [9.662, 6.905, 7.004], [6.904, 9.67, 7.176], [9.719, 1.398, 7.24], [2.726, 5.49, 8.628], [5.539, 8.304, 8.652], [2.773, 11.053, 8.378], [5.534, 2.78, 8.397], [8.284, 5.538, 8.385], [11.05, 8.329, 8.396], [8.341, 11.062, 8.649], [0.038, 2.768, 8.585], [4.215, 4.086, 9.984], [6.984, 6.841, 9.858], [4.087, 9.763, 9.856], [6.833, 1.431, 9.962], [9.641, 4.228, 9.886], [1.292, 6.982, 9.958], [9.768, 9.618, 9.945], [1.454, 1.293, 9.826], [6.045, 5.098, 11.154], [8.798, 7.778, 11.143], [5.005, 0.425, 11.144], [7.767, 3.331, 11.188], [10.534, 6.034, 11.178], [2.258, 8.891, 11.145], [0.489, 10.616, 11.096], [3.262, 2.164, 11.162], [7.483, 4.721, 2.046], [9.133, 6.326, 2.044], [0.831, 9.102, 2.049], [10.237, 7.505, 2.044], [7.467, 10.225, 2.018], [9.121, 0.841, 2.006], [10.257, 1.954, 2.036], [0.807, 3.582, 2.037], [3.584, 6.371, 2.0], [1.93, 4.685, 2.029], [6.342, 9.119, 2.042], [4.724, 7.488, 2.036], [1.928, 10.234, 2.017], [3.598, 0.842, 2.015], [6.372, 3.599, 2.017], [4.704, 1.916, 2.021], [5.567, 5.543, 12.68], [6.11, 6.191, 13.145], [8.359, 8.136, 12.584], [5.363, 10.929, 12.665], [5.916, 0.417, 13.228], [8.173, 2.979, 12.639], [10.866, 5.504, 12.715], [0.342, 6.066, 13.281], [2.658, 8.541, 12.598], [0.002, 11.069, 12.617], [0.577, 0.601, 13.109], [2.816, 2.489, 12.61]], "held_atoms": [0, 1, 2, 3, 4, 5, 6, 7, 8, 9, 10, 11, 12, 13, 14, 15, 56, 57, 58, 59, 60, 61, 62, 63, 64, 65, 66, 67, 68, 69, 70, 71], "kicked_atoms": [51, 77], "direction_of_the_kick": [0, 0, 1], "moves_of_over_0.2_Å_by_the_end_of_the_trial_at_8.068_eV": {"Ge 29": [-0.07, -0.12, 0.17], "Ge 32": [0.12, -0.08, 0.14], "Ge 35": [0.17, 0.04, 0.25], "Si 36": [-0.1, -0.14, 0.27], "Si 41": [-0.02, 0.18, 0.13], "Ge 43": [0.43, 0.22, 0.25], "Ge 44": [-0.22, -0.44, 0.24], "Si 48": [-0.47, 0.76, 0.51], "Si 50": [0.14, 0.13, 0.09], "Ge 51": [-0.74, 0.45, 4.21], "Si 52": [-0.11, -0.15, 0.08], "O 72": [-0.96, 1.23, -0.09], "H 73": [-2.4, 0.74, -0.86], "H 76": [-0.12, 0.01, 0.19], "H 77": [-1.72, 1.95, -0.23], "H 79": [0.27, 0.02, -0.16]}}, "run_times": ["r²SCAN relaxation in VASP (84 atoms): 767 s on 32 vCPUs (Intel Xeon).", "single point in VASP (r²SCAN), 7 runs (82 to 84 atoms): 78 to 1,401 s each on 32 vCPUs (AMD EPYC).", "single points of a free atom or molecule in VASP, in several spin states (r²SCAN), 2 runs (1 to 2 atoms): 32 to 57 s each on 16 vCPUs (AMD EPYC).", "a leg of a r²SCAN trajectory in VASP, 17 runs (84 atoms): 1,217 to 5,145 s each on 32 vCPUs (AMD EPYC, Intel Xeon).", "single points in VASP (r²SCAN, r²SCAN+rVV10, PBEsol, RPBE), 2 runs (82 to 84 atoms): 208 to 703 s each on 32 vCPUs (AMD EPYC).", "single points of a free atom or molecule in VASP, in several spin states (r²SCAN, r²SCAN+rVV10, PBEsol, RPBE) (2 atoms): 70 s on 16 vCPUs (Intel Xeon).", "r²SCAN single point in VASP, with Bader's charges by critic2 (84 atoms): 205 s on 32 vCPUs (AMD EPYC).", "single points in VASP (r²SCAN, HSE06), 2 runs (82 to 84 atoms): 1,173 to 2,998 s each on 32 vCPUs (AMD EPYC).", "single points of a free atom or molecule in VASP, in several spin states (r²SCAN, HSE06) (2 atoms): 75 s on 16 vCPUs (AMD EPYC)."]}